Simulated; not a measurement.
{"formula": "CmH2Br", "space_group": "R-3m", "property": "relaxed structure and formation energy", "method": {"name": "r²SCAN+rVV10", "program": "dft", "known_error": "On compounds of Pa to Cm in our tests, with or without rVV10, it missed over 50 measured formation enthalpies by 0.07 to 0.08 eV per atom and 147 volumes by 2.2% on average."}, "notes": ["DFT took every step of the relaxation. No distortion of lower symmetry was looked for, except any that an order of spins or orbitals brings, so the crystal may be unstable against one.", "The values with spin–orbit coupling rest on a further run, with no atom moved and the spins started along c. All the others leave it out. With Pa to Cm we haven't tested the coupling's effect on the formation energy against measurement, and it can differ much between functionals and between programs.", "The hull is built from a list of measured and predicted phases of these elements, in the same method. Most of those were relaxed by a learned potential and then loosely by DFT, which in a few left the potential's cell as it was.", "In our tests the cohesive energies of Th to Cm missed by up to 1 eV per atom.", "The density takes Cm's mass number as 247.", "The formation energy leaves out zero-point energy, which matters with so much hydrogen.", "A label such as H1 counts that element's sites, in the structure's order.", "Our list of phases has no other structure of this formula, so none was compared.", "Nearly all the compounds of Cm from which the hull is built are copies of like elements' compounds, so a missing competing phase is likelier than usual.", "Curium has no stable isotope, so this crystal is radioactive.", "Its gap is called direct or indirect in the zone of the magnetic cell, which is twice as large as the crystal's primitive cell and folds its bands.", "The gap in r²SCAN+rVV10 is typically 20 to 30% too narrow, by our tests.", "r²SCAN+rVV10 can choose the wrong magnetic order, or give one to a crystal that really has none."], "values": {"formation_energy_eV_per_atom": -1.164, "energy_above_hull_meV_per_atom": 0, "cohesive_energy_eV_per_atom": 3.74, "band_gap_eV": 1.95, "gap_is_direct": false, "least_direct_gap_eV": 2.11, "density_g_per_cm3": 8.27, "volume_Å3_per_atom": 16.51, "magnetic_order": "antiferromagnetic", "kind_of_order_is_decided_in_this_method": true, "net_moment_μB_per_formula_unit": 0.0, "formation_energy_with_spin_orbit_eV_per_atom": -1.152, "band_gap_with_spin_orbit_eV": 1.86, "dimensions_of_bonding": 2, "is_polar": false, "nearest_neighbours_Å": {"Cm–H": 2.23, "Cm–Br": 2.96}, "neighbours": {"Cm": "7 H (3 at 2.23, 1 at 2.27 and 3 at 2.43 Å) and 3 Br at 2.96 Å", "H1": "4 Cm (1 at 2.27 and 3 at 2.43 Å)", "H2": "3 Cm at 2.23 Å", "Br": "3 Cm at 2.96 Å"}, "shortest_distances_of_other_pairs_Å": {"Cm–Cm": 3.84}, "lowest_mixture_of_other_formulas": [{"formula": "CmHBr2", "space_group": "P6_3/mmc", "share_of_atoms": 0.5, "formation_energy_eV_per_atom": -1.664, "structure_is_by_analogy": true}, {"formula": "CmH3", "space_group": "P6_3cm", "share_of_atoms": 0.5, "formation_energy_eV_per_atom": -0.627, "structure_is_by_analogy": true}], "energy_above_that_mixture_meV_per_atom": -18}, "structure": {"cell": {"a": 3.836, "c": 31.094}, "sites": [["Cm", "6c", 0, 0, 0.114], ["H", "6c", 0, 0, 0.187], ["H", "6c", 0, 0, 0.4542], ["Br", "6c", 0, 0, 0.2827]], "relaxed_in": "r²SCAN+rVV10", "before_relaxation": {"source": "a guess, made by putting other elements into another crystal's structure, with its cell estimated from like compounds, by learned potentials and a fit to DFT's volumes", "space_group": "R-3m", "cell": {"a": 3.87, "c": 31.854}, "sites": [["Cm", "6c", 0, 0, 0.1154], ["H", "6c", 0, 0, 0.1869], ["H", "6c", 0, 0, 0.4554], ["Br", "6c", 0, 0, 0.279]]}}, "notes_on_the_results": {"notes": ["Through its 7 H and 3 Br, Cm shares faces with 6 Cm, and edges with 3 Cm.", "The strongest bonds, judged by their lengths, form layers, and the shortest contact between those is Br–Br at 3.85 Å.", "The formation energy is relative to antiferromagnetic distorted double hcp Cm, H₂ molecules and solid Br₂.", "The relaxed crystal is itself among the listed phases, one built by analogy with a form of TbH₂Br."]}, "run_times": {"relaxation_and_ground_state": ["r²SCAN+rVV10 single point, 7 runs (8 atoms, spin-polarised): from 22 s (169 k-points, light settings) to 43 s (392 k-points) on 4 vCPUs (Intel Xeon), summing to 3.2 min.", "r²SCAN+rVV10 single point, 7 runs (spin-polarised, light settings): from 10 s (16 atoms, 100 k-points) to 34 s (32 atoms, 64 k-points) on 16 vCPUs (Intel Xeon), summing to 1.8 min.", "r²SCAN+rVV10 relaxation, 4 runs (spin-polarised): from 14 s (8 atoms, 392 k-points, 2 steps) to 93 s (8 atoms, 169 k-points, 11 steps) on 16 vCPUs, summing to 3.2 min.", "r²SCAN+rVV10 single point with band energies, 3 runs (16 atoms, spin-polarised): from 12 s (25 k-points, bands at 13 k-points) to 41 s (196 k-points, bands at 99 k-points) on 16 vCPUs (Intel Xeon), summing to 91 s.", "r²SCAN+rVV10+SOC single point with band energies (16 atoms, 25 k-points, bands at 13 k-points): 97 s on 16 vCPUs (Intel Xeon).", "Together these used 2.4 vCPU-hours."]}}